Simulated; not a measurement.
{"title": "Dissociative adsorption, on bare Ru(0001): CCTBA dissociates at its Co–C bond", "sort": "dissociative adsorption", "process": "Steps of this sort occur in chemical vapour and atomic layer deposition. These molecules and this surface are one of many combinations that were calculated for comparison, and need not be a working process.", "equation": "CCTBA → CO* + C₁₁H₁₀Co₂O₅*", "notation": "A star marks what is bound to the surface.", "surface": "bare Ru(0001)", "molecules": ["CCTBA, dicobalt hexacarbonyl tert-butylacetylene"], "series": [{"series": "on several surfaces: CCTBA dissociates at its Co–C bond", "what_changes": "the surface", "here": "bare Ru(0001)"}], "method": {"slab": "The slab was cut from the bulk crystal, with 4 atomic layers. The lowest 2 are held at the bulk's places. The cell has r²SCAN+rVV10's own lattice constants. For this record DFT relaxed all but the 32 held atoms of the slab's 64 (Ru₆₄), in a periodic cell of 10.79 by 10.79 Å at 120° (1.01 nm²) that is 27.5 Å high.", "dft": "Plane-wave PAW DFT in our DFT code, with a cutoff of 540 eV (around which the plane waves fade out), a 3×3 mesh of k-points shifted from Γ by 0.5 and 0.5 of a step, Gaussian smearing of 0.2 eV and a dipole correction. Each gas is one molecule in a box, at the same cutoff. Structures were converged on r²SCAN+rVV10's own forces, to 0.03 eV/Å unless a doubt says otherwise, by our optimiser, in which a learned potential only chooses the next point. Each energy is then a single point with a search for lower electronic states, magnetic ones included. The values in rev-vdW-DF2 and RPBE are such single points on r²SCAN+rVV10's structures, and not those methods' own minima or saddles. RPBE has no dispersion term, so can put a state that dispersion binds, as it does a large adsorbed molecule, far too high.", "search": "Paths were searched with the potential PET-MAD (PET-MAD-S 1.6, learned from r²SCAN without spin), with D3(BJ) added. From 3 choices of reacting atoms it relaxed 260 poses with the bonds half made, tried to climb from 34 of them to saddles, and drove the bonds from 20 other starts, and found 17 paths, repeats included. The choices were of these sorts: over one Ru atom; with the molecule's Co brought to a Ru atom bonded to nine Ru, and its C to a Ru atom bonded to nine Ru. A second learned potential made 140 further searches for saddles and relaxed 200 poses of the adsorbed gas. The path that is given began as the second potential's proposal. 4 of the lowest paths were then tried in DFT. The record gives one that runs downhill from the gas if there is one, and otherwise the lowest, preferring those without side reactions. A lower path, or another reaction altogether, may exist. Any barrier between the gas and the path's start wasn't searched for in DFT.", "warnings": "The optimiser's points go through the program's interface for dynamics, which can warn of a trajectory's energy whenever the search jumps to an unrelated structure. A real change of electronic state at a given structure shows against its single point, and is then listed as a doubt."}, "known_errors": ["This sort of step missed our check against measurements. Against 10 barriers from the gas to the dissociation of H₂, CH₄ and NH₃ on elemental metals, derived from experiments, r²SCAN+rVV10 was off by 0.34 eV on average (55% of their mean size), and too low in 9. Of 24 differences over 0.3 eV between those cases, r²SCAN+rVV10 had the right sign in 24, and was off by 0.26 eV (35%) on average. Most of the references are for a rigid face, where ours relaxes. That of H₂ on Ru is on the way in from the gas, where ours is a later saddle. No precursor was checked.", "In 97 random steps of this kind, searched with one potential, a second search with twice the tries found a path more than 0.1 eV lower, or one with no barrier, in 16, where barriers averaged 0.9 eV. Three slower ones hadn't ended, and neither search can find a mechanism that wasn't among its routes.", "On our structures, mostly of non-metals, VASP's single points repeated 133 of r²SCAN+rVV10's barriers to 0.008 eV on average (1% of their mean size), and 159 reaction energies to 0.012 eV (1%). A finer k-mesh moved such values by under 0.01 eV on average (under 1%), and by 0.17 eV at most.", "Energies are electronic ones, extrapolated to no smearing, with no zero-point, thermal or entropy terms and no spin–orbit coupling. They hold for this slab and coverage, and the slab's size wasn't varied for this case."], "reacting_bonds": {"site_and_mechanism": "with the molecule's Co brought to a Ru atom bonded to nine Ru, and its C to a Ru atom bonded to nine Ru", "bonds_to_break": ["Co71–C72"], "pairs_that_the_search_drew_together": ["Co71–Ru51", "C72–Ru56"]}, "outcome": "No barrier was found along this path. DFT followed it downhill to the reacted state. It starts 0.92 eV below the reactants apart, with the gas's nearest atom 2.4 Å from one of the surface's. That took a rough scan of the bonds' lengths out of a shallow minimum, which rose by no more than 0.04 eV.", "values": [{"quantity": "barrier from the path's start to its end", "definition": "No saddle was found, in r²SCAN+rVV10. The other methods didn't test that.", "eV": {"r²SCAN+rVV10": 0.0}}, {"quantity": "adsorption energy", "definition": "The energy of the path's start less that of the reactants apart. It's negative where the gas binds, before it reacts. Only places near the reacting sites were searched.", "eV": {"r²SCAN+rVV10": -0.92, "rev-vdW-DF2": -0.57, "RPBE": 0.82}, "agreement": "The slab's 2 methods with dispersion agree on the sign, and span 0.35 eV, or 38% of r²SCAN+rVV10's value. RPBE, without dispersion, has the opposite sign to r²SCAN+rVV10."}, {"quantity": "reaction energy", "definition": "The energy of the path's end less that of the reactants apart. It's negative where the step releases energy. The product is the minimum in which this path ends, and may not be the lowest.", "eV": {"r²SCAN+rVV10": -3.91, "rev-vdW-DF2": -3.21, "RPBE": -0.18}, "agreement": "The slab's 2 methods with dispersion agree on the sign, and span 0.70 eV, or 18% of r²SCAN+rVV10's value. RPBE, without dispersion, has the same sign as r²SCAN+rVV10."}, {"quantity": "reaction energy to the lowest product found", "definition": "The same equation's energy, to the lowest product of a separate search over sites and conformers, which a learned potential proposed and DFT relaxed. No path to that product was calculated. This case's series take this value. Its route or site, before it relaxed: with the molecule's Co brought to a Ru atom bonded to nine Ru, and its C to a Ru atom bonded to nine Ru. In it Co71 is bonded to C76, C74, C69, C70, Ru51, Ru52, Co78 and Ru63; C72 is bonded to O73 and Ru60.", "eV": {"r²SCAN+rVV10": -6.7, "rev-vdW-DF2": -5.74, "RPBE": -2.02}, "agreement": "The slab's 2 methods with dispersion agree on the sign, and span 0.96 eV, or 14% of r²SCAN+rVV10's value. RPBE, without dispersion, has the same sign as r²SCAN+rVV10."}], "states": {"about": "All of these are r²SCAN+rVV10's, unless a key names another method. An atom's number is its place in the cell, and a bonded neighbour is any atom within about 1.3 times the sum of the covalent radii, which at a saddle can be a mere contact. Energies count from the surface before the step, with any arriving gas far away. Stiff vibrations are the harmonic ones above 1300 cm⁻¹, of the atoms around the reacting bonds alone. Where a molecule has no bound empty level, its LUMO is a state of its box. A d band's centre is taken from 10 eV below the Fermi level to 5 eV above. The dipole is the whole cell's, and is positive where its positive end is on top.", "in_order": [{"state": "the surface before the step", "is": "a minimum", "bonded_neighbours_Å": {"Ru51": "9 Ru at 2.57 to 2.70", "Ru56": "9 Ru at 2.57 to 2.70"}, "bader_charges_e": {"Ru51": -0.06, "Ru56": -0.06}, "work_function_eV": 5.15, "d_band_centres_from_the_fermi_level_eV": {"Ru51": -1.65, "Ru56": -1.65}, "dipole_e_Å": 0.02}, {"state": "the arriving gas", "is": "a molecule of Co₂C₁₂H₁₀O₆", "lengths_Å": {"Co71–C72": 1.78}, "stiff_vibrations_per_cm": [1537, 1620, 1656, 2080, 3228], "bonded_neighbours_Å": {"Co71": "C76 1.75, C72 1.78, C74 1.78, C70 1.94, C69 1.97, Co78 2.45", "C72": "O73 1.14, Co71 1.78"}, "bader_charges_e": {"Co71": 0.66, "C72": 1.01}, "homo_lumo_gap_eV": {"r²SCAN+rVV10": 2.75}}, {"state": "the path's start", "is": "a minimum", "energy_eV": -0.92, "lengths_Å": {"Co71–C72": 1.76, "Co71–Ru51": 4.48, "C72–Ru56": 3.25}, "stiff_vibrations_per_cm": [1537, 1616, 1644, 1966, 3226], "bonded_neighbours_Å": {"Ru51": "9 Ru at 2.56 to 2.72", "Ru56": "O73 2.35, 9 Ru at 2.60 to 2.72", "Co71": "C72 1.76, C76 1.76, C74 1.79, C70 1.95, C69 1.97, Co78 2.45", "C72": "O73 1.16, Co71 1.76"}, "bader_charges_e": {"Ru51": -0.07, "Ru56": 0.07, "Co71": 0.66, "C72": 0.95, "sum over the atoms from the gas": -0.1}, "work_function_eV": 4.33, "dipole_e_Å": 0.47, "other_bonds_since_the_reactants": "Ru56–O73 formed"}, {"state": "the path's end", "is": "a minimum", "energy_eV": -3.91, "lengths_Å": {"Co71–C72": 2.75, "Co71–Ru51": 2.67, "C72–Ru56": 2.04}, "stiff_vibrations_per_cm": [1498, 1540, 3221], "bonded_neighbours_Å": {"Ru51": "C76 2.04, 9 Ru at 2.65 to 2.74, Co71 2.67", "Ru56": "C72 2.04, 9 Ru at 2.60 to 2.82", "Co71": "C76 1.84, C74 1.88, C70 1.94, C69 1.96, Co78 2.47, Ru52 2.60, Ru63 2.63, Ru51 2.67", "C72": "O73 1.23, Ru52 2.02, Ru56 2.04, Ru53 2.13"}, "bader_charges_e": {"Ru51": 0.08, "Ru56": 0.1, "Co71": 0.56, "C72": 0.48, "sum over the atoms from the gas": -1.58}, "work_function_eV": 4.82, "dipole_e_Å": 0.18, "other_bonds_since_the_reactants": "Ru51–C76, Ru52–Co71, Ru52–C72, Ru53–C72, Ru53–O73, Ru62–C76, Ru62–O77, Ru63–Co71 and 4 more formed"}]}, "structures": {"about": "Positions in Å of the reacting groups and the atoms that hold them, with the vacuum along +z. The slab is periodic in its plane, so two bonded atoms may be printed a cell apart. The minima and saddles are r²SCAN+rVV10's.", "the path's start": "Ru51 -1.37 5.43 12.30; Ru52 -2.73 7.79 12.30; Ru53 -1.36 10.14 12.30; Ru56 0.00 7.79 12.34; Ru62 -2.70 3.12 12.31; Ru63 -4.05 5.46 12.30; Ru64 -5.40 7.78 12.31; C65 0.36 3.06 15.95; C66 1.12 4.20 16.65; C67 2.05 3.59 17.72; C68 1.97 4.95 15.63; C69 0.13 5.10 17.33; C70 -0.84 5.10 18.25; Co71 -1.41 6.16 16.72; C72 -0.66 7.12 15.45; O73 -0.11 7.79 14.69; C74 -2.79 7.15 17.30; O75 -3.66 7.78 17.67; C76 -2.38 4.90 15.97; O77 -3.05 4.06 15.57; Co78 0.23 6.70 18.45; C79 1.28 6.15 19.74; O80 1.95 5.80 20.60; C81 1.35 7.77 17.55; O82 2.06 8.45 16.98; C83 -0.80 7.80 19.42; O84 -1.47 8.48 20.03; H85 1.07 2.36 15.51; H86 -0.26 3.46 15.13; H87 -0.29 2.52 16.64; H88 1.47 3.07 18.49; H89 2.72 2.87 17.25; H90 2.65 4.36 18.20; H91 1.33 5.37 14.83; H92 2.53 5.78 16.08; H93 2.69 4.28 15.16; H94 -1.37 4.46 18.94", "the path's end": "Ru51 -1.34 5.44 12.39; Ru52 -2.71 7.81 12.37; Ru53 -1.33 10.20 12.32; Ru56 0.05 7.75 12.37; Ru62 -2.71 3.07 12.32; Ru63 -4.05 5.46 12.43; Ru64 -5.44 7.79 12.31; C65 0.27 4.85 16.02; C66 -0.24 6.17 16.61; C67 -0.23 6.04 18.14; C68 0.68 7.30 16.17; C69 -1.67 6.36 16.18; C70 -2.85 5.76 16.36; Co71 -2.71 6.33 14.51; C72 -1.32 8.54 13.65; O73 -1.18 9.40 14.51; C74 -4.50 6.57 14.03; O75 -5.52 7.13 14.44; C76 -2.31 4.61 13.98; O77 -2.39 3.48 14.47; Co78 -3.14 7.68 16.53; C79 -4.68 7.33 17.35; O80 -5.66 7.10 17.89; C81 -2.16 8.68 17.60; O82 -1.58 9.39 18.28; C83 -3.64 8.97 15.46; O84 -4.05 9.86 14.83; H85 1.28 4.66 16.38; H86 0.30 4.89 14.92; H87 -0.37 4.00 16.30; H88 -0.88 5.23 18.47; H89 0.79 5.83 18.47; H90 -0.54 6.97 18.63; H91 0.73 7.36 15.08; H92 0.35 8.27 16.54; H93 1.69 7.12 16.53; H94 -3.30 4.88 16.80"}, "run_times": ["search for the step's paths with the learned potential PET-MAD and D3(BJ) (94 atoms): 3,406 s on 16 vCPUs (AMD EPYC).", "first guesses at the step's saddles with the learned potential PET-MAD and D3(BJ) (94 atoms): 518 s on 16 vCPUs (AMD EPYC).", "searches for saddles and their ends with a learned potential, and not DFT, 3 runs (94 atoms): 13 to 815 s each on one shared H100.", "turning groups about their bonds, with no energies: 2 s on 4 vCPUs (Intel Xeon).", "relaxations with a learned potential, and not DFT, 2 runs (94 atoms): 31 to 39 s each on one shared H100.", "checks of the proposed structures with the learned potential PET-MAD and D3(BJ), 2 runs (94 atoms): 22 to 164 s each on 8 vCPUs (AMD EPYC, Intel Xeon).", "r²SCAN+rVV10 relaxation in our DFT code, with the learned potential PET-MAD choosing the steps, 7 runs (64 to 94 atoms): 164 to 1,665 s each on 16 vCPUs (AMD EPYC, Intel Xeon).", "r²SCAN+rVV10 single point in our DFT code, with a search for lower electronic states, 9 runs (64 to 94 atoms): 736 to 2,341 s each on 16 vCPUs (AMD EPYC, Intel Xeon).", "r²SCAN+rVV10 relaxation of a molecule in our DFT code, with the learned potential PET-MAD choosing the steps (30 atoms): 80 s on 16 vCPUs (AMD EPYC).", "r²SCAN+rVV10 single point of a molecule in our DFT code, with a search for lower electronic states (30 atoms): 122 s on 16 vCPUs (AMD EPYC).", "r²SCAN+rVV10 search for saddles and their ends in our DFT code, with the learned potential PET-MAD choosing the steps (94 atoms): 52,892 s on 16 vCPUs (Intel Xeon).", "search for the lowest product with the learned potential PET-MAD and D3(BJ) (94 atoms): 551 s on 16 vCPUs (AMD EPYC).", "rev-vdW-DF2 single point in our DFT code, with a search for lower electronic states, 2 runs (64 to 94 atoms): 359 to 395 s each on 16 vCPUs (AMD EPYC, Intel Xeon).", "RPBE single point in our DFT code, with a search for lower electronic states, 2 runs (64 to 94 atoms): 319 to 374 s each on 16 vCPUs (AMD EPYC).", "rev-vdW-DF2 single point of a molecule in our DFT code, with a search for lower electronic states (30 atoms): 30 s on 16 vCPUs (AMD EPYC).", "RPBE single point of a molecule in our DFT code, with a search for lower electronic states (30 atoms): 107 s on 16 vCPUs (Intel Xeon).", "rev-vdW-DF2 single points on 2 structures in our DFT code, with a search for lower electronic states (94 atoms): 1,185 s on 16 vCPUs (Intel Xeon).", "RPBE single points on 2 structures in our DFT code, with a search for lower electronic states (94 atoms): 1,672 s on 16 vCPUs (Intel Xeon).", "r²SCAN+rVV10 force constants by finite differences in our DFT code, 4 runs (30 to 94 atoms): 459 to 2,493 s each on 16 vCPUs (AMD EPYC, Intel Xeon)."]}